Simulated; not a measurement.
{"formula": "KHSe3", "space_group": "P-1", "property": "relaxed structure and formation energy", "method": {"name": "r²SCAN+rVV10", "program": "dft", "known_error": "On layered crystals in our tests, it missed measured formation enthalpies by 0.08 eV per atom and volumes by 1.9% on average. Its competing phases and elements may have used any of our builds. Put on one zero, their energies agreed within 0.13 meV per atom in nine of ten, but about one magnetic run in fifty ended in another state."}, "notes": ["DFT took every step of the relaxation. No distortion of lower symmetry was looked for, except any that an order of spins or orbitals brings, so the crystal may be unstable against one.", "The hull is built from a list of measured and predicted phases of these elements, in the same method. Most of those were relaxed by a learned potential and then loosely by DFT, which in a few left the potential's cell as it was.", "The formation energy leaves out zero-point energy, which matters with so much hydrogen.", "A label such as Se1 counts that element's sites, in the structure's order.", "The formation energy is relative to bcc K, H₂ molecules and trigonal Se.", "Our list of phases has no other structure of this formula, so none was compared.", "The gap in r²SCAN+rVV10 is typically 20 to 30% too narrow, by our tests."], "caution": "Some of these results are doubtful; see the notes after them.", "structure": {"cell": {"a": 6.426, "b": 6.313, "c": 6.686, "alpha": 89.27, "beta": 78.37, "gamma": 89.2}, "sites": [["K", "2i", 0.2089, 0.2053, -0.0148], ["H", "2i", 0.3069, 0.0327, 0.5287], ["Se", "2i", 0.1786, 0.8385, 0.5717], ["Se", "2i", 0.2846, 0.7037, 0.0915], ["Se", "2i", 0.4183, 0.6314, 0.7368]], "relaxed_in": "r²SCAN+rVV10", "before_relaxation": {"source": "a calculated one from the Alexandria database", "space_group": "P-1", "cell": {"a": 6.592, "b": 6.621, "c": 6.819, "alpha": 83.11, "beta": 77.51, "gamma": 85.62}, "sites": [["K", "2i", 0.2064, 0.2134, 0.0142], ["H", "2i", 0.3029, 0.0288, 0.5097], ["Se", "2i", 0.1888, 0.8365, 0.5448], ["Se", "2i", 0.2895, 0.7021, 0.0748], ["Se", "2i", 0.4261, 0.6234, 0.7309]]}}, "values": {"formation_energy_eV_per_atom": -0.444, "energy_above_hull_meV_per_atom": 50, "cohesive_energy_eV_per_atom": 2.72, "band_gap_eV": 1.18, "gap_is_direct": false, "least_direct_gap_eV": 1.35, "density_g_per_cm3": 3.46, "volume_Å3_per_atom": 26.56, "magnetic_order": "none", "dimensions_of_bonding": 2, "is_polar": false, "nearest_neighbours_Å": {"H–Se": 1.48, "Se–Se": 2.4, "K–Se": 3.25}, "neighbours": {"K": "8 Se at 3.25 to 3.67 Å [2 more Se at 4.10 to 4.20 Å]", "H": "1 Se at 1.48 Å, facing 1 Se at 3.08 Å (Se–H···Se 157°)", "Se1": "1 H at 1.48 Å, 1 Se at 2.43 Å and 2 K at 3.48 and 3.67 Å", "Se2": "1 Se at 2.40 Å and 4 K at 3.25 to 3.35 Å", "Se3": "2 Se at 2.40 and 2.43 Å (102° apart) and 2 K at 3.30 and 3.49 Å"}, "shortest_distances_of_other_pairs_Å": {"K–K": 3.73}, "lowest_mixture_of_other_formulas": [{"formula": "KSeH", "space_group": "P2_1/m", "share_of_atoms": 0.6, "formation_energy_eV_per_atom": -0.824, "structure_is_by_analogy": true}, {"formula": "Se", "share_of_atoms": 0.4}], "energy_above_that_mixture_meV_per_atom": 50, "lower_form_from_a_second_start": {"space_group": "P-1", "cell": {"a": 6.519, "b": 6.47, "c": 6.885, "alpha": 86.82, "beta": 66.82, "gamma": 88.74}, "sites": [["K", "2i", 0.2807, 0.2292, -0.0832], ["H", "2i", 0.2105, 0.0187, 0.4976], ["Se", "2i", -0.1966, 0.7597, 0.5628], ["Se", "2i", 0.2346, 0.7301, 0.049], ["Se", "2i", 0.4109, 0.7001, 0.6826]]}}, "notes_on_the_results": {"notes": ["The strongest bonds, judged by their lengths, form layers, and the shortest contact between those is H–H at 2.46 Å. Between atoms other than H it is Se–Se at 3.27 Å.", "Started from a learned potential's guess instead, DFT relaxes the crystal into another form, with space group P-1 and 26.65 Å³ per atom, which is 5 meV per atom lower.", "Neighbours in that form: K has 9 Se at 3.28 to 3.82 Å [1 more Se at 4.05 Å]. H has 1 Se at 1.48 Å, and faces 1 Se at 2.91 Å (Se–H···Se 148°). Se1 has 1 H at 1.48 Å, 1 Se at 2.39 Å and 2 K at 3.41 and 3.55 Å. Se2 has 1 Se at 2.34 Å and 4 K (2 at 3.28, 1 at 3.29 and 1 at 3.39 Å). Se3 has 2 Se at 2.34 and 2.39 Å (111° apart) and 3 K (1 at 3.33, 1 at 3.80 and 1 at 3.82 Å).", "The other values and the later notes are of the crystal, and not of that form.", "No moments survive from a start with parallel spins.", "The band gap is indirect, from the zone-boundary point k = (0.5, 0, 0.5) to a point near k = (−0.39, 0.26, 0.18). The least direct gap lies at the zone-boundary point k = (0, 0.5, 0). Here k is in the reciprocal axes of the conventional cell."]}, "run_times": {"relaxation_and_ground_state": ["The learned potential PET-MAD, first guess at the structure, which DFT may not use (10 atoms): 13 s on 4 vCPUs (Intel Xeon).", "r²SCAN+rVV10 single point, 3 runs (10 atoms): from 8 s (36 k-points, spin-polarised) to 9 s (150 k-points) on 16 vCPUs (Intel Xeon), summing to 25 s.", "r²SCAN+rVV10 relaxation, 6 runs (10 atoms): from 8 s (24 k-points, 5 steps) to 28 s (36 k-points, 17 steps) on 16 vCPUs, summing to 86 s.", "r²SCAN+rVV10 single point with band energies, 2 runs (10 atoms, 36 k-points): 4 s (bands at 83 k-points) and 9 s (bands at 150 k-points) on 16 vCPUs.", "r²SCAN+rVV10 single point with band energies, 3 runs (10 atoms, 36 k-points): from 6 s (bands at 10 k-points) to 11 s (bands at 15 k-points) on 4 vCPUs, summing to 25 s.", "Together these used 36 vCPU-minutes."]}}